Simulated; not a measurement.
{"formula": "MgAl2TeSe3", "space_group": "P1", "property": "orbital make-up of the electronic states", "method": {"name": "r²SCAN+rVV10, with Löwdin's projections of the states", "program": "our DFT code", "known_error": "In our tests on 61 crystals, our DFT code and VASP agreed within 0.05 eV on a centre and 1 point on a share nine times in ten, but another choice of orbitals often changes a share by 10 to 60% of itself, and typically moves a centre by 0.1 eV, or by 0.3 for an early metal's d and 0.7 for a metal's p."}, "notes": ["Our DFT code projects the states on free atoms' orbitals, made orthogonal by Löwdin's method, and our own script averages over energy, so counts and shares are approximate.", "A shell's centre is the mean energy of the middle 80% of its filled states, over all its element's atoms, and its marks are the means around their 10% and 90% points. Its count includes its share of the bonds, so a formally empty shell has one too.", "Energies are from the valence-band top, and states are counted down to −17 eV. A shell may have gaps between its marks, so its centre is a mean and needn't be a level. Weight in a distant band can pull a mark far out, and the centre too.", "The shares of the highest filled and the lowest empty state are means over any states that are degenerate with them. Those within 0.3 eV can differ, since a flatter band nearby can outweigh that state.", "These states are calculated without spin–orbit coupling, which would split Se 4p and Te 5p.", "The remaining notes are on the crystal's structure and ground state.", "The gap in r²SCAN+rVV10 is typically 20 to 30% too narrow, by our tests."], "caution": "Some of these results are doubtful; see the notes after them.", "values": {"filled_shells": {"Al 3p": {"electrons_per_atom": 1.7, "centre_eV": null, "lower_mark_eV": null, "upper_mark_eV": -1.4}, "Te 5s": {"electrons_per_atom": 1.7, "centre_eV": -10.3, "lower_mark_eV": -10.4, "upper_mark_eV": -6.6}, "Te 5p": {"electrons_per_atom": 4.6, "centre_eV": -1.57, "lower_mark_eV": -4.1, "upper_mark_eV": -0.2}, "Se 4p": {"electrons_per_atom": 4.8, "centre_eV": -2.27, "lower_mark_eV": -4.6, "upper_mark_eV": -0.6}}, "shares_within_0.3_eV_of_the_valence_band_top_percent": {"Te 5p": 51, "Se 4p": 40, "Al 3p": 3, "Te 5s": 1, "the rest": 4}, "shares_within_0.3_eV_of_the_conduction_band_bottom_percent": {"Al 3p": 45, "Se 4p": 10, "Te 5p": 1, "Te 5s": 1, "the rest": 43}, "shares_of_the_highest_filled_state_percent": {"Te 5p": 63, "Se 4p": 29, "Al 3p": 3, "Te 5s": 2, "the rest": 3}, "shares_of_the_lowest_empty_state_percent": {"Al 3p": 36, "Se 4p": 11, "Te 5p": 1, "the rest": 52}}, "structure": {"cell": {"a": 5.813, "b": 5.918, "c": 6.777, "alpha": 114.17, "beta": 114.57, "gamma": 91.13}, "sites": [["Mg", "1a", 0, 0, 0], ["Al", "1a", 0.2155, 0.739, 0.4786], ["Al", "1a", 0.4734, 0.5148, 0.9916], ["Te", "1a", 0.5923, 0.1392, 0.7078], ["Se", "1a", 0.1052, 0.6082, 0.7261], ["Se", "1a", 0.372, 0.4054, 0.2553], ["Se", "1a", 0.8476, 0.8663, 0.2523]], "relaxed_in": "r²SCAN+rVV10", "starting_structure": "a calculated one from the Open Quantum Materials Database"}, "ground_state": {"method": "r²SCAN+rVV10", "program": "our DFT code", "energy_above_hull_meV_per_atom": 11, "magnetic_order": "none"}, "notes_on_the_results": {"notes": ["Part of Al 3p lies far down, among the s bands, which pull its lower mark down to −12.5 eV, and can pull its centre too, which comes out at −5.27 eV, so neither is given as a value.", "The rest of the states lies in shells that aren't named, such as most elements' outer s, or in no orbital, as between the atoms. At the conduction-band bottom it is so large that the named shells are a poor description. Most metals' empty p shells aren't projected on, so their neighbours' counts and shares take in part of that weight."]}, "run_times": {"this_property": ["Our DFT code, r²SCAN+rVV10 single point with density of states (7 atoms, 5×5×5 k-mesh, 1,210-point k-mesh for the density of states): 52 s on 16 vCPUs (AMD EPYC)."]}}